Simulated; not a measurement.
{"formula": "Fe3Ni", "space_group": "P4/mmm", "property": "electric field gradients and quadrupole couplings", "method": {"name": "r²SCAN", "program": "our DFT code", "known_error": "In our tests on 74 crystals, none a known magnet or with a U, 83 quadrupole couplings lay typically 10% from the measured ones, but small ones can be far off, and in four salts with nearly degenerate d orbitals Fe's Mössbauer splittings were mostly 1.6 to 3 times too large."}, "notes": ["The gradients are for atoms at rest. Vzz is the tensor's principal value of largest size. A coupling is the size of eQVzz/h, for the isotope's tabulated quadrupole moment Q (Stone, IAEA, INDC(NDS)-0833, 2021). A site's number counts its element's sites in the structure's order.", "The gradient at Ni is less sure than the known error says. In our repeats of gradients over 0.3 × 10²¹ V/m² that passed our other checks, our DFT code's and VASP's sizes differed by over a quarter at 17 of 48 sites of Ni and 12 of 44 of Ir, against 4% of all others.", "The gradients are those of the magnetic state, whose order, uneven filling of the orbitals or slight distortion can give a site a gradient or an asymmetry that the structure's symmetry forbids. Where it makes a site's atoms differ, the largest is given. An NQR line leaves out the hyperfine field of that order, which would split it.", "The remaining notes are on the crystal's structure and ground state.", "r²SCAN puts the magnetic metals Cr, Fe and Co too low in energy beside many of their compounds, so one that has been made can seem unstable, most of all where that element is among its competing phases.", "r²SCAN can give a metal moments that are too large, or that the real one lacks, and can choose the wrong order."], "caution": "Some of these results are doubtful; see the notes after them.", "structure": {"cell": {"a": 2.854, "c": 5.693}, "sites": [["Fe", "1a", 0, 0, 0], ["Fe", "2h", 0.5, 0.5, 0.2494], ["Ni", "1b", 0, 0, 0.5]], "relaxed_in": "r²SCAN", "starting_structure": "a calculated one from the Alexandria database"}, "values": {"sites": {"Fe1": {"Vzz_1e21_V_per_m2": 1.11, "asymmetry": 0.0}, "Fe2": {"Vzz_1e21_V_per_m2": 0.42, "asymmetry": 0.0}, "Ni": {"Vzz_1e21_V_per_m2": -1.66, "asymmetry": 0.0, "Vzz_axis": "along c", "isotope": "61Ni", "quadrupole_coupling_size_MHz": 6.52, "highest_NQR_line_MHz": 3.26}}}, "ground_state": {"method": "r²SCAN", "program": "our DFT code", "energy_above_hull_meV_per_atom": 27, "magnetic_order": "ferromagnetic"}, "notes_on_the_results": {"notes": ["By Löwdin's projections, Ni's d orbitals hold 8.77 electrons, and dxy + dx²−y² − (dxz + dyz)/2 − dz² is 0.00, with z along the axis of Vzz. These counts move charge from anions to cations, so they compare only between sites with like neighbours, and to about 0.03 electron. A positive imbalance makes Vzz more positive, but uneven p orbitals, which aren't counted, often outweigh it.", "At Fe1 and Fe2, a coarser mesh of k-points may change the gradient by up to a quarter, or by 0.04 × 10²¹ V/m² where it is small."]}, "run_times": {"this_property": ["Our DFT code, r²SCAN single point with electric field gradients, 2 runs (4 atoms, spin-polarised): 37 s (8,000 k-points) and 91 s (21,866 k-points) on 16 vCPUs (AMD EPYC).", "Our DFT code, r²SCAN single point (4 atoms, 4,536 k-points, spin-polarised): 93 s on 4 vCPUs (AMD EPYC).", "Together these used 40 vCPU-minutes."]}}